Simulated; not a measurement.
{"formula": "AuCl", "space_group": "I4_1/amd", "property": "refractive index and optical absorption", "method": {"name": "r²SCAN+rVV10 by independent particles, moved to HSE06's gap, without excitons, local fields, phonons or spin–orbit coupling", "program": "dft", "known_error": "In our tests on 54 crystals with direct gaps over 1.2 eV, it missed the refractive index measured below the gap by 3% on average, while Abbe numbers were about a quarter too high, and absorption near the edge was often only half the measured."}, "notes": ["Local fields would lower the index and the absorption most for light polarised perpendicular to its chains. If p, d or f levels of Au form a band edge, spin–orbit coupling mixes them, which can shrink the spread between polarisations.", "The onsets share the error of HSE06's gap. In our tests on 150 semiconductors to which it gave 1 to 4 eV, HSE06 missed the measured gap by 0.3 eV on average, and was up to about 1 eV too narrow in ionic ones.", "The remaining notes are on the crystal's structure and ground state.", "In our tests on compounds of Rh, Ir, Pd, Pt or Au with oxygen or a halogen, the gap in r²SCAN+rVV10 was typically 30 to 50% narrower than HSE06's, which may itself be too wide.", "With spin–orbit coupling a gap in r²SCAN+rVV10 is usually too narrow, so it needn't be nearer the real one than the gap without."], "caution": "Some of these results are doubtful; see the notes after them.", "structure": {"origin_choice": 2, "cell": {"a": 6.723, "c": 8.588}, "sites": [["Au", "8c", 0, 0, 0], ["Cl", "8e", 0, 0.25, 0.1844]], "relaxed_in": "r²SCAN+rVV10", "starting_structure": "a calculated one from the Materials Project"}, "values": {"refractive_index_at_long_wavelengths": 2.35, "electronic_permittivity": 5.53, "refractive_index_at_589_nm": 2.56, "refractive_index_at_589_nm_by_polarisation": {"across c": 2.48, "along c": 2.72}, "birefringence_at_long_wavelengths": 0.09, "birefringence_at_589_nm": 0.245, "abbe_number": null, "onset_of_direct_absorption_at_1_per_μm_eV": 2.21, "onset_above_band_gap_eV": 0.07, "onset_of_direct_absorption_at_10_per_μm_eV": 3.25, "direct_absorption_at_589_nm_per_μm": 0, "efficiency_of_an_ideal_solar_cell_0.5_μm_thick_by_direct_absorption_percent": 17.0}, "ground_state": {"method": "r²SCAN+rVV10", "program": "dft", "energy_above_hull_meV_per_atom": 9, "magnetic_order": "none"}, "notes_on_the_results": {"notes": ["Every transition is moved up by 0.40 eV, which makes the least direct gap 2.14 eV, as in HSE06. That is also its band gap.", "The transition across r²SCAN+rVV10's least direct gap, at Γ, is allowed: its Kane energy 2|p|²/m is 3.89 eV, as a mean over polarisations (0.00 across c and 12 along c).", "Some polarisation reaches 1 per μm at 2.15 eV, and at 2.79 eV all of them do, a spread of 0.64 eV. By axis, it is first reached at 2.79 eV across c and 2.15 eV along c.", "Up to 9 eV, the mean ε₂, smoothed, has peaks of 5.3 at 4.1 eV, 7.4 at 5.6 eV and 6.0 at 8.4 eV.", "The mean index rises by 0.1502 from 656 to 486 nm, for an Abbe number of 10.4, which doesn't count, since the crystal absorbs at or near those wavelengths.", "Sunlight (AM1.5G) offers 11.7 mA/cm² above the band gap of 2.14 eV, of which a film 500 nm thick on a mirror, with no reflection at its front, absorbs 10.0. With only the radiative loss of a perfect absorber with that gap, a film's efficiency would be 17.0%.", "Spin–orbit coupling, which is left out, narrows the least direct gap by 0.36 eV, and may move the onsets by as much. The absorption at 589 nm could then be much stronger. A solar cell's efficiency could be far from this one."]}, "run_times": {"this_property": ["HSE06 single point with band energies (8 atoms, 75 k-points, bands at 2 k-points): 20 s on 16 vCPUs (AMD EPYC).", "r²SCAN+rVV10 single point with independent-particle optics, 2 runs (8 atoms, 5×5×5 k-mesh): 13 s (1 k-point for the optics, 15 empty bands) and 68 s (37 empty bands) on 4 vCPUs (AMD EPYC).", "Together these used 11 vCPU-minutes."]}}